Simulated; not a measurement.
{"material": "amorphous Sb₅₈Ge₅S₂₈Se₉", "family": "selector and phase-change alloys", "design": {"base": "Sb", "second": "Ge", "second_percent": 5, "third": "S", "third_percent": 28, "fourth": "Se", "fourth_percent": 9}, "nominal_atomic_percent": {"Ge": 5.0, "S": 28.0, "Sb": 58.0, "Se": 9.0}, "method": "One cell of this glass, which learned potentials quenched from the melt and DFT then relaxed. One cell's values scatter about the glass's. The melts were cooled under a load, which was chosen to bring six trial glasses near their measured densities. So fast a quench leaves more disorder than a real glass has, and the composition may really crystallise or unmix. VASP then calculated the cells in r²SCAN+rVV10 at one k-point, without spin. A cell counts as relaxed if no force is over 0.15 eV/Å. A learned potential proposes how the ions follow a strain or a field, and directions in which it slides are pinned. That can leave one cell's modulus a fifth too high. The moduli are Voigt's averages, an upper bound. Neighbours are counted within 0.4 Å of the sum of their covalent radii but not across four-membered rings, and their means are over the atoms. The mean bond length averages each kind of bond's median. The formation energy is from the elements' crystals and molecules, whose runs had their own cutoff and k-meshes, with no correction. The electrons' responses are plain r²SCAN's. The spectrum is of independent electrons on a finer mesh, with the empty bands raised by HSE06's shift. Tauc's line is fitted where α is 100,000 to 400,000 per cm. The index is at 1550 nm, from that spectrum alone. The index leaves out the defects' absorption, below the Tauc gap or under 0.25 eV in r²SCAN. A nearly gapless cell's index can be a fifth from the others'.", "check_against_measurements": {"summary": "Against measurements on chalcogenide films and glasses, this method's mean error, and its root-mean-square error in a change, were: density 3% low and 4% (32 cases, and 1 with no value); Young's modulus 14% low and 20% (32 cases); index 7% high and 11% (18 cases); dielectric constant κ 4% high and 24% (8 cases, and 2 with no value); Tauc gap 22% low and 29% (27 cases). Over amorphous materials of all sorts, they were 1% high and 2% for 50 bond lengths, and 1% high and 13% for 53 coordination numbers. Between like materials the Tauc gap did no better than predicting no change. There were too few cases to judge dielectric constant κ. No formation energy or thermal conductivity was compared.", "properties": {"density": {"bar": "met", "least_change_taken_as_resolved": "10%"}, "Young's modulus": {"bar": "missed, with an error in a change of 20%, against a bar of 13% and 44% for predicting no change", "least_change_taken_as_resolved": "22%"}, "refractive index": {"bar": "missed, with an error in a change of 11%, against a bar of 3.5% and 22% for predicting no change", "least_change_taken_as_resolved": "13%"}, "mean bond length": {"bar": "missed, with an error in a change of 2.7% among films, against a bar of 2% and 22% for predicting no change", "least_change_taken_as_resolved": "4%"}, "mean coordination number": {"bar": "missed, with an error in a change of 13% (15% among films), against a bar of 10% and 69% for predicting no change", "least_change_taken_as_resolved": "17%"}}, "failed": {"Tauc gap, between like materials": "an error in a change of 29%, against a bar of 9% and 24% for predicting no change"}}, "atoms_in_the_cell": {"Ge": 5, "S": 28, "Sb": 58, "Se": 9}, "density_g_per_cm3": 5.16, "youngs_modulus_gpa": 26.966, "mean_coordination": 2.86, "mean_bond_length_angstrom": 2.683, "formation_energy_ev_per_atom": -0.052, "bulk_modulus_gpa": 21.563, "shear_modulus_gpa": 10.439, "failures": [], "structure_from_the_learned_potential": {"cubic_cell_side_angstrom": 14.203, "positions_angstrom": {"Ge": [[4.201, 1.73, 3.249], [3.85, 11.663, 8.07], [3.354, 13.297, 0.926], [13.399, 8.345, 8.013], [1.635, 11.315, 10.943]], "S": [[10.546, 10.627, 8.0], [6.748, 1.275, 14.192], [11.452, 13.773, 11.923], [7.467, 3.793, 8.06], [10.74, 11.608, 3.928], [8.239, 0.278, 7.802], [13.849, 0.253, 9.408], [2.084, 1.836, 7.009], [1.248, 7.781, 7.152], [1.692, 6.523, 12.708], [7.092, 9.053, 12.119], [3.762, 11.907, 5.858], [6.542, 11.776, 0.205], [1.746, 11.279, 8.686], [4.837, 7.635, 3.135], [8.103, 13.182, 11.407], [2.351, 13.318, 11.652], [10.635, 2.058, 9.374], [2.443, 5.174, 9.554], [4.677, 13.728, 2.778], [12.598, 5.081, 1.854], [11.583, 8.293, 0.314], [2.502, 4.691, 1.53], [9.701, 13.428, 0.738], [3.152, 10.01, 11.948], [11.241, 2.859, 13.487], [5.161, 2.783, 10.572], [4.548, 6.669, 6.691]], "Sb": [[9.061, 0.595, 13.011], [10.253, 10.42, 0.128], [9.051, 9.879, 10.238], [13.984, 2.907, 4.031], [1.878, 1.026, 10.026], [9.469, 8.73, 6.244], [12.561, 4.937, 13.591], [4.478, 3.291, 1.043], [12.32, 8.421, 3.97], [13.551, 13.443, 13.25], [9.442, 13.469, 4.855], [8.721, 4.214, 1.279], [5.928, 12.304, 12.068], [12.781, 11.541, 1.126], [12.395, 2.639, 6.402], [0.656, 7.533, 2.956], [2.91, 4.528, 11.9], [9.483, 1.997, 3.047], [0.675, 5.589, 6.04], [13.355, 1.824, 0.403], [7.689, 12.233, 6.818], [9.522, 5.598, 8.983], [9.408, 9.79, 2.874], [7.63, 2.551, 10.174], [5.323, 9.652, 1.643], [0.25, 12.764, 3.276], [7.359, 13.522, 1.865], [5.069, 4.645, 8.889], [10.394, 13.853, 8.78], [10.213, 6.66, 13.295], [13.742, 10.648, 5.164], [10.809, 7.664, 10.661], [4.314, 2.851, 6.695], [6.947, 11.024, 3.578], [11.915, 13.996, 6.302], [7.407, 8.07, 0.164], [0.523, 9.446, 0.615], [3.421, 8.435, 10.056], [10.49, 5.766, 2.998], [6.332, 4.579, 2.951], [11.772, 6.944, 6.428], [0.436, 3.882, 8.48], [2.37, 10.97, 2.214], [5.833, 7.009, 10.862], [5.329, 13.804, 6.184], [13.67, 7.688, 10.588], [4.668, 0.49, 13.07], [3.475, 5.134, 5.1], [7.799, 7.892, 8.484], [5.949, 8.213, 5.258], [2.045, 9.249, 4.858], [5.672, 5.846, 13.55], [1.843, 0.956, 4.603], [12.47, 1.718, 11.0], [12.218, 0.951, 2.859], [10.023, 3.841, 5.197], [13.013, 10.996, 8.035], [3.133, 6.844, 0.501]], "Se": [[1.614, 0.661, 1.537], [8.03, 6.679, 5.028], [12.892, 5.088, 10.023], [13.626, 10.686, 11.284], [8.539, 4.786, 11.291], [1.25, 2.518, 12.15], [4.767, 13.716, 8.779], [5.206, 9.875, 8.727], [6.433, 2.248, 4.184]]}}, "structure_relaxed_by_dft": {"cubic_cell_side_angstrom": 14.272, "positions_angstrom": {"Ge": [[4.35, 1.94, 3.613], [3.856, 11.594, 8.181], [3.486, 13.441, 1.167], [13.468, 8.432, 8.06], [1.669, 11.277, 11.072]], "S": [[10.666, 10.765, 7.997], [6.78, 1.255, 0.108], [11.479, 13.868, 12.017], [7.565, 3.697, 8.053], [10.733, 11.7, 4.009], [8.2, 0.204, 7.885], [13.882, 0.179, 9.458], [2.059, 1.787, 6.948], [1.265, 7.76, 7.199], [1.814, 6.492, 12.615], [7.148, 9.282, 12.115], [3.745, 11.955, 5.971], [6.596, 11.841, 0.273], [1.737, 11.311, 8.81], [4.809, 7.652, 3.148], [8.113, 13.268, 11.525], [2.33, 13.292, 11.82], [10.629, 2.038, 9.461], [2.506, 5.045, 9.506], [4.795, 13.956, 3.025], [12.751, 5.177, 1.779], [11.512, 8.302, 0.323], [2.55, 4.791, 1.473], [9.743, 13.462, 0.737], [3.241, 9.998, 12.032], [11.383, 2.928, 13.501], [5.133, 2.697, 10.467], [4.605, 6.581, 6.672]], "Sb": [[9.143, 0.591, 13.115], [10.202, 10.445, 0.053], [9.072, 9.873, 10.496], [13.923, 2.887, 4.044], [1.885, 0.848, 10.113], [9.571, 8.931, 6.315], [12.653, 5.052, 13.581], [4.556, 3.35, 1.264], [12.427, 8.574, 4.039], [13.559, 13.477, 13.356], [9.425, 13.594, 4.878], [8.797, 4.462, 1.259], [5.926, 12.448, 12.232], [12.662, 11.653, 1.192], [12.34, 2.669, 6.42], [0.677, 7.691, 2.953], [3.034, 4.426, 11.857], [9.521, 2.077, 2.809], [0.634, 5.573, 6.11], [13.407, 1.837, 0.374], [7.732, 12.249, 6.827], [9.505, 5.571, 8.94], [9.441, 9.914, 2.852], [7.614, 2.495, 10.188], [5.321, 9.638, 1.636], [0.243, 12.933, 3.29], [7.389, 13.593, 1.899], [5.119, 4.584, 8.755], [10.392, 13.897, 8.838], [10.22, 6.635, 13.334], [13.972, 10.74, 5.206], [10.835, 7.609, 10.69], [4.241, 2.763, 6.396], [6.922, 11.021, 3.615], [11.893, 14.092, 6.359], [7.456, 8.189, 0.026], [0.53, 9.659, 0.708], [3.331, 8.31, 10.208], [10.659, 5.871, 3.023], [6.468, 4.742, 3.025], [11.811, 7.073, 6.467], [0.447, 3.838, 8.505], [2.421, 11.123, 2.372], [5.833, 6.891, 10.812], [5.348, 13.818, 6.308], [13.71, 7.717, 10.653], [4.67, 0.554, 13.278], [3.364, 5.229, 5.046], [7.897, 8.006, 8.508], [5.967, 8.261, 5.265], [2.14, 9.249, 4.963], [5.776, 5.863, 13.496], [1.723, 0.938, 4.503], [12.529, 1.708, 10.994], [12.185, 0.967, 2.77], [10.012, 3.811, 5.061], [13.108, 11.115, 8.017], [3.233, 6.877, 0.331]], "Se": [[1.669, 0.714, 1.566], [8.081, 6.784, 5.075], [12.98, 5.127, 9.986], [13.715, 10.681, 11.413], [8.548, 4.777, 11.28], [1.285, 2.47, 12.144], [4.853, 13.617, 8.903], [5.098, 9.688, 8.736], [6.748, 2.435, 4.25]]}}, "run_times": ["melt and quench on a learned NEP in LAMMPS, and an anneal on PET-MAD-S 1.6, 6 runs (100 atoms): 1,325 to 1,787 s each on 4 vCPUs (AMD EPYC).", "r²SCAN+rVV10 relaxation in VASP, 6 runs (100 atoms): 591 to 1,916 s each on 16 vCPUs (AMD EPYC).", "r²SCAN response to a field in VASP, 3 runs (100 atoms): 2,222 to 6,521 s each on 16 vCPUs (AMD EPYC, Intel Xeon).", "r²SCAN+rVV10 force constants in VASP, 3 runs (100 atoms): 719 to 1,107 s each on 16 vCPUs (AMD EPYC).", "r²SCAN+rVV10 elastic constants in VASP, 6 runs (100 atoms): 868 to 1,950 s each on 16 vCPUs (AMD EPYC, Intel Xeon).", "HSE06 levels in VASP, 4 runs (100 atoms): 144 to 247 s each on 16 vCPUs (AMD EPYC, Intel Xeon).", "r²SCAN optical spectrum in VASP, 4 runs (100 atoms): 488 to 931 s each on 16 vCPUs (AMD EPYC, Intel Xeon).", "r²SCAN response to a field in VASP, with no result: 120 s on 16 vCPUs (AMD EPYC)."]}